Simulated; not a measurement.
{"formula": "K2Bi2SeS3", "space_group": "P1", "property": "relaxed structure and formation energy", "method": {"name": "r²SCAN+rVV10", "program": "dft"}, "notes": ["A learned potential took the relaxation's first steps, and DFT finished it. No distortion of lower symmetry was looked for, except any that an order of spins or orbitals brings, so the crystal may be unstable against one.", "The values with spin–orbit coupling rest on a further run, with no atom moved. All the others leave it out. In our tests on four compounds of Pb, formation energies lay 0.12 eV per atom below measured enthalpies on average without the coupling, and 0.03 below with it.", "The hull is built from a list of measured and predicted phases of these elements, in the same method. Most of those were relaxed by a learned potential and then loosely by DFT, which in a few left the potential's cell as it was.", "Without spin–orbit coupling, which lowers free atoms of Tl, Pb, Bi and Po, the cohesive energy is too high.", "A label such as K1 counts that element's sites, in the structure's order.", "The formation energy is relative to bcc K, rhombohedral Bi, trigonal Se and orthorhombic S₈.", "Our list of phases has no other structure of this formula, so none was compared.", "Without spin–orbit coupling, the gap in r²SCAN+rVV10 of a compound of Pb, Bi or Po can be far wider than the real one, as it is in PbTe and Bi₂Te₃.", "With spin–orbit coupling a gap in r²SCAN+rVV10 is usually too narrow, so it needn't be nearer the real one than the gap without."], "values": {"formation_energy_eV_per_atom": -0.889, "energy_above_hull_meV_per_atom": 57, "cohesive_energy_eV_per_atom": 3.25, "band_gap_eV": 1.56, "gap_is_direct": false, "least_direct_gap_eV": 1.71, "density_g_per_cm3": 4.67, "volume_Å3_per_atom": 29.87, "magnetic_order": "none", "formation_energy_with_spin_orbit_eV_per_atom": -0.822, "band_gap_with_spin_orbit_eV": 1.22, "least_direct_gap_with_spin_orbit_eV": 1.22, "dimensions_of_bonding": 3, "is_polar": true, "nearest_neighbours_Å": {"Bi–S": 2.55, "Bi–Se": 2.72, "K–S": 3.11}, "neighbours": {"K1": "4 S at 3.11 to 3.31 Å and 2 Se at 3.17 and 3.19 Å [KS₄Se₂ octahedron, angles 76 to 97°]", "K2": "5 S at 3.13 to 3.19 Å and 1 Se at 3.30 Å [KS₅Se octahedron, angles 77 to 100°]", "Bi1": "3 S (1 at 2.55, 1 at 2.85 and 1 at 2.86 Å) and 2 Se at 2.72 and 3.51 Å", "Bi2": "3 S (1 at 2.56, 1 at 2.57 and 1 at 2.86 Å) and 1 Se at 2.94 Å [BiS₃Se, with angles of 87 to 176°]", "Se": "3 Bi (1 at 2.72, 1 at 2.94 and 1 at 3.51 Å) and 3 K (1 at 3.17, 1 at 3.19 and 1 at 3.30 Å)", "S1, S2 and S3": "2 Bi at 2.55 to 2.86 Å and 3 K at 3.11 to 3.31 Å"}, "shortest_distances_of_other_pairs_Å": {"Bi–Bi": 3.91}, "lowest_mixture_of_other_formulas": [{"formula": "KBiS2", "space_group": "R-3m", "share_of_atoms": 0.75, "formation_energy_eV_per_atom": -0.952, "structure_is_from": "the Materials Project"}, {"formula": "KBiSe2", "space_group": "R-3m", "share_of_atoms": 0.25, "formation_energy_eV_per_atom": -0.928}], "energy_above_that_mixture_meV_per_atom": 57}, "structure": {"cell": {"a": 6.197, "b": 6.336, "c": 7.205, "alpha": 112.38, "beta": 111.41, "gamma": 91.6}, "sites": [["K", "1a", 0, 0, 0], ["K", "1a", 0.2658, 0.7408, 0.5107], ["Bi", "1a", 0.5369, 0.452, 0.9985], ["Bi", "1a", 0.7171, 0.2759, 0.4916], ["Se", "1a", 0.9629, 0.4887, 0.9726], ["S", "1a", 0.3214, 0.2494, 0.5295], ["S", "1a", 0.51, 0.0611, 0.0226], ["S", "1a", 0.7448, 0.6676, 0.4662]], "relaxed_in": "r²SCAN+rVV10", "before_relaxation": {"source": "a calculated one from the Open Quantum Materials Database", "space_group": "P1", "cell": {"a": 6.293, "b": 6.551, "c": 7.297, "alpha": 112.06, "beta": 111.2, "gamma": 92.64}, "sites": [["K", "1a", 0, 0, 0], ["K", "1a", 0.2772, 0.7316, 0.5124], ["Bi", "1a", 0.5408, 0.4394, 0.9974], ["Bi", "1a", 0.7213, 0.2767, 0.4937], ["Se", "1a", 0.9648, 0.489, 0.9721], ["S", "1a", 0.3301, 0.2409, 0.5319], ["S", "1a", 0.5123, 0.0619, 0.025], ["S", "1a", 0.7516, 0.6543, 0.4625]]}}, "notes_on_the_results": {"notes": ["Through its 2 Se and 3 S, Bi1 shares edges with 2 Bi, and corners with 3 Bi (Bi–Se–Bi 97 to 167°). Through its 1 Se and 3 S, Bi2 shares edges with 2 Bi, and a corner with 1 Bi (Bi–Se–Bi 97°). That count leaves out K.", "No moments survive from a start with parallel spins.", "The band gap is indirect, from the zone-boundary point k = (0.5, −0.5, 0) to the zone-boundary point k = (0.5, 0.5, −0.5). The least direct gap lies at a point near k = (−0.52, 0.46, 0.28). Here k is in the reciprocal axes of the conventional cell."], "on_the_method": {"known_error": "On compounds with a large volume per atom in our tests, it missed measured formation enthalpies by 0.06 eV per atom and volumes by 1.7% on average. Its competing phases and elements may have used any of our builds. Put on one zero, their energies agreed within 0.13 meV per atom in nine of ten, but about one magnetic run in fifty ended in another state."}}, "run_times": {"relaxation_and_ground_state": ["The learned potential PET-MAD, first guess at the structure, which DFT may not use (8 atoms): 10 s on 4 vCPUs (AMD EPYC).", "r²SCAN+rVV10 single point, 2 runs (8 atoms): 16 s (36 k-points) and 26 s (48 k-points, spin-polarised) on 4 vCPUs (Intel Xeon).", "r²SCAN+rVV10 single point (8 atoms, 180 k-points): 11 s on 16 vCPUs (Intel Xeon).", "r²SCAN+rVV10 relaxation (8 atoms, 48 k-points, 8 steps): 22 s on 16 vCPUs (Intel Xeon).", "r²SCAN+rVV10 single point with band energies, 2 runs (8 atoms, 48 k-points): 11 s (bands at 60 k-points) and 19 s (bands at 197 k-points) on 16 vCPUs (Intel Xeon).", "r²SCAN+rVV10 single point with band energies, 2 runs (8 atoms, 48 k-points, bands at 30 k-points): 21 to 31 s each on 4 vCPUs (Intel Xeon).", "r²SCAN+rVV10+SOC single point with band energies, 2 runs (8 atoms, 36 k-points): 15 s (bands at 15 k-points) and 22 s (with a search for the band edges over many further k-points) on 16 vCPUs (Intel Xeon).", "Together these used 34 vCPU-minutes."]}}